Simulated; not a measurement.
{"material": "amorphous SiO₂/largely crystalline HfO₂ with an oxide layer of 75% Gd and 25% V", "family": "dipole layers between amorphous silica and largely crystalline hafnia", "design": {"dopant": "V", "codopant": "Gd", "share": 75}, "added_cations_1e14_per_cm2": {"Gd": 5.44, "V": 1.81}, "method": "Learned potentials made this structure. NEP89 quenched the two films, and PET-MAD relaxed them, and then, with every mass set to 25 u, melted the middle of the stack at 5000 K, held it at 3200 K for 4.5 ps, cooled it to 1400 K in 9 ps and then to 100 K, and relaxed it. r²SCAN in VASP at 420 eV (PAW, Γ point, dipole correction) then relaxed it for up to 12 steps, towards 0.12 eV/Å. Atoms tagged 0 stayed where the potentials put them, and those tagged 2 moved as one body. A threshold shift is the vacuum step of a blank, which is the same stack with a layer of HfO₂, less this stack's. The learned potential is poor for open 4f shells, so it melted Y in place of Gd, and only the DFT relaxation tells the two apart. There Gd is trivalent, with its 4f electrons held in the core, so their levels are left out of the gap. Our DFT code has no PAW file of Eu, Gd or Yb with 4f in the core, so VASP calculated these cells. The undoped ones are our DFT code's.", "check_against_measurements": "This method missed its check: for six elements, differences between mean shifts were 0.32 V off, where 0.25 was allowed and predicting no change gives 0.44. That supports a large change's direction, and not its size. The other quantities are unchecked. Measured with Gd alone, in other stacks: about −0.35 V from a cap of unknown dose, though +0.11 V without the gate's silicon overlayer (Caraveo-Frescas et al., Applied Physics Letters, 2012). No measured shift was compared for V.", "limits": "There is no silicon channel, gate metal or fixed charge, and the layer was put at the interface by hand. The potentials have no explicit long-range electrostatics. PET-MAD's energies favour large dipoles more than r²SCAN's do, so it probably exaggerates differences between layers. The slab's free faces can set its gap. The melt's height is fixed by an assumed volume for each oxide, which the added thickness mostly repeats.", "note": "This is one small glass. Its step scatters from glass to glass by 0.6 to 1.2 V, depending on the layer, so only the mean of many is a prediction. A state's shares are of its weight inside VASP's PAW spheres, and another division would give other shares.", "zero_of_the_shifts": "The blank only adds HfO₂ to HfO₂, which should shift nothing, yet its vacuum step lies 0.26 ± 0.05 V from that of the stack with no layer, for an unknown cause. So the zero of these shifts is unsure by about that much, and those from the blank were mostly more negative than the measured ones.", "threshold_shift_of_all_cells_V": {"mean": -0.349, "standard_error": 0.066, "cells": 128, "mean_from_the_stack_with_no_layer": -0.084}, "r2SCAN": {"vacuum_step_hafnia_less_silica_eV": -2.294, "slab_gap_eV": 2.599, "highest_filled_state_shares": {"O": 0.95, "Si": 0.0, "Hf": 0.0, "Gd": 0.05, "V": 0.0}, "lowest_empty_state_shares": {"O": 0.16, "Si": 0.0, "Hf": 0.02, "Gd": 0.04, "V": 0.78}, "threshold_shift_V": 0.634, "largest_force_left_eV_per_angstrom": 0.262, "dopants": {"Gd": {"effective_coordination_number": 5.13, "oxygen_bond_angstrom": 2.268, "share_of_its_oxygens_on_Si": 0.32, "share_of_its_oxygens_on_Hf": 0.52}, "V": {"effective_coordination_number": 3.7, "oxygen_bond_angstrom": 1.731, "share_of_its_oxygens_on_Si": 0.0, "share_of_its_oxygens_on_Hf": 0.38}}, "Si_O_Si_bridges": 44, "oxygens_on_one_Si": 8, "O_O_bonds": 0}, "structure_from_the_learned_potentials": {"cell_angstrom": [10.5, 10.5, 30.0], "elements": "O O O O O O Si O O O O Si O Si O O O O O O Si Si O O O Si O O Si Si O O Si O O O Si Si O O O Si O Si O Si O O O O O Si Si Si O O Si Si O Si O Si O Si O O O Si O O O Si O Hf Hf O O Hf O Hf Hf O O Hf O O Hf O O O O O Hf Hf Hf O O O O O O Hf O Hf O O O Hf O Hf O Hf Hf Hf O O Hf O O O O O O Hf O O O O O O O O Hf O O O Hf Hf O O Hf Hf O O O O Gd O O O Gd O O Gd O O O Gd V Gd O O O V Gd O", "tags": "0111001010010010101010111001010000101100101101000110011100100100110111011222112211222222211111112221222212221112211111212111122211211221212221111111111111111111111111", "positions_angstrom": [[5.513, 0.102, 5.779], [9.726, 0.699, 10.101], [10.401, 7.33, 18.462], [6.004, 6.85, 10.692], [1.048, 9.253, 6.542], [4.401, 6.578, 8.667], [4.304, 3.181, 9.85], [0.268, 1.223, 5.738], [6.683, 7.026, 15.667], [9.171, 1.807, 7.724], [7.974, 6.078, 5.61], [5.27, 7.319, 14.94], [6.774, 4.021, 6.588], [9.333, 6.546, 8.351], [5.717, 10.356, 12.787], [2.059, 8.61, 8.856], [9.626, 8.873, 11.236], [5.366, 3.629, 8.67], [9.256, 6.631, 9.957], [2.837, 3.448, 9.229], [5.116, 7.669, 9.623], [8.251, 4.642, 6.388], [4.65, 4.076, 11.166], [7.917, 7.186, 12.315], [6.382, 2.283, 12.194], [6.03, 10.327, 8.793], [4.247, 4.987, 6.625], [6.466, 0.319, 10.242], [10.263, 1.562, 8.876], [2.529, 8.775, 10.387], [8.074, 7.434, 7.797], [4.642, 2.486, 6.37], [9.298, 1.867, 6.104], [9.106, 3.44, 5.666], [0.201, 0.379, 12.622], [2.879, 0.58, 6.278], [6.655, 0.682, 11.811], [1.392, 6.183, 11.899], [4.71, 0.629, 8.252], [7.489, 8.835, 5.683], [3.011, 1.023, 13.008], [4.408, 0.924, 6.662], [1.913, 7.601, 11.294], [2.783, 1.197, 11.415], [7.22, 0.104, 7.739], [5.572, 3.673, 12.45], [5.75, 8.758, 8.556], [9.016, 5.047, 7.777], [2.831, 7.26, 6.722], [1.735, 2.452, 11.349], [2.228, 10.298, 10.822], [1.318, 0.357, 6.658], [1.547, 7.996, 7.449], [1.502, 3.552, 10.166], [4.691, 3.391, 13.823], [1.357, 5.052, 10.715], [7.268, 7.373, 6.363], [4.265, 6.544, 7.045], [10.329, 7.093, 15.768], [5.257, 3.793, 7.057], [1.049, 0.831, 8.195], [6.452, 6.527, 12.225], [5.643, 7.14, 6.403], [7.098, 10.354, 6.127], [4.108, 1.695, 10.577], [4.125, 8.587, 10.494], [0.276, 7.023, 7.731], [9.612, 10.468, 11.55], [6.583, 4.93, 12.559], [0.207, 3.059, 9.356], [8.124, 0.929, 5.466], [9.274, 7.318, 11.442], [9.099, 4.846, 20.829], [0.458, 1.94, 24.104], [0.459, 7.195, 24.102], [5.711, 3.093, 24.525], [10.36, 6.507, 12.317], [5.757, 3.522, 19.187], [9.213, 8.345, 24.526], [9.21, 9.78, 22.998], [3.938, 9.781, 16.748], [9.238, 7.347, 20.68], [2.204, 8.343, 24.528], [7.458, 7.196, 24.107], [7.458, 0.691, 22.517], [3.958, 0.691, 22.515], [2.209, 4.529, 23.005], [5.709, 8.344, 24.534], [9.209, 5.902, 24.475], [5.746, 4.754, 20.848], [0.624, 2.67, 17.707], [9.136, 10.012, 20.908], [7.488, 0.996, 20.436], [5.787, 8.806, 19.27], [0.513, 0.686, 20.38], [8.955, 8.941, 17.037], [7.462, 3.417, 22.71], [3.959, 5.942, 22.52], [0.462, 5.934, 22.522], [7.306, 2.246, 18.537], [0.46, 3.408, 22.713], [3.958, 7.193, 24.106], [5.706, 0.653, 24.472], [2.208, 9.778, 22.997], [5.601, 7.31, 20.575], [0.459, 8.658, 22.704], [2.212, 5.901, 24.476], [5.71, 4.534, 23.001], [2.413, 4.692, 20.811], [3.854, 0.959, 20.31], [0.538, 4.768, 19.069], [5.708, 9.781, 23.003], [9.213, 4.531, 23.004], [7.501, 6.173, 20.418], [5.706, 10.054, 20.892], [4.289, 10.263, 18.748], [2.3, 3.722, 18.819], [0.152, 10.14, 18.763], [2.207, 3.09, 24.533], [0.45, 9.642, 15.436], [3.959, 3.416, 22.716], [2.418, 6.975, 19.545], [1.975, 2.038, 20.013], [3.96, 6.076, 20.488], [5.73, 2.079, 20.612], [9.208, 0.65, 24.47], [3.96, 8.664, 22.717], [0.458, 0.684, 22.519], [2.16, 8.338, 16.942], [9.403, 1.715, 15.854], [7.458, 5.943, 22.522], [4.041, 2.538, 18.762], [9.187, 8.807, 19.199], [9.209, 3.092, 24.53], [5.707, 5.902, 24.475], [9.308, 1.95, 20.328], [7.459, 1.947, 24.1], [0.477, 6.293, 20.243], [7.458, 8.665, 22.716], [2.208, 0.648, 24.469], [3.958, 1.943, 24.101], [3.154, 6.633, 17.44], [2.27, 10.152, 20.896], [1.077, 3.14, 14.968], [9.313, 4.373, 16.628], [2.365, 4.799, 16.971], [2.943, 4.553, 14.723], [4.117, 6.283, 15.598], [5.767, 0.388, 16.281], [3.038, 0.642, 15.682], [7.771, 0.521, 16.928], [2.211, 5.647, 13.156], [4.616, 8.787, 15.165], [1.206, 0.892, 14.339], [7.456, 7.574, 18.82], [4.69, 7.905, 17.832], [5.414, 7.086, 13.334], [9.177, 3.63, 18.969], [10.37, 3.075, 16.221], [8.311, 6.602, 16.872], [7.421, 10.113, 18.91], [8.192, 0.415, 12.177], [7.348, 4.959, 18.733], [0.273, 8.454, 16.564], [4.811, 1.016, 14.254], [4.203, 5.099, 18.736]]}, "structure_after_r2SCAN": {"cell_angstrom": [10.5, 10.5, 30.0], "elements": "O O O O O O Si O O O O Si O Si O O O O O O Si Si O O O Si O O Si Si O O Si O O O Si Si O O O Si O Si O Si O O O O O Si Si Si O O Si Si O Si O Si O Si O O O Si O O O Si O Hf Hf O O Hf O Hf Hf O O Hf O O Hf O O O O O Hf Hf Hf O O O O O O Hf O Hf O O O Hf O Hf O Hf Hf Hf O O Hf O O O O O O Hf O O O O O O O O Hf O O O Hf Hf O O Hf Hf O O O O Gd O O O Gd O O Gd O O O Gd V Gd O O O V Gd O", "tags": "0111001010010010101010111001010000101100101101000110011100100100110111011222112211222222211111112221222212221112211111212111122211211221212221111111111111111111111111", "positions_angstrom": [[5.513, 0.102, 5.779], [9.761, 0.707, 10.121], [10.787, 7.591, 18.447], [6.057, 6.86, 10.643], [1.048, 9.253, 6.542], [4.401, 6.578, 8.667], [4.312, 3.19, 9.837], [0.268, 1.223, 5.738], [6.914, 7.246, 15.558], [9.171, 1.807, 7.724], [7.974, 6.078, 5.61], [5.476, 7.493, 14.865], [6.774, 4.021, 6.588], [9.333, 6.546, 8.351], [5.808, 10.305, 12.748], [2.059, 8.61, 8.856], [9.714, 8.883, 11.228], [5.366, 3.629, 8.67], [9.297, 6.629, 9.959], [2.837, 3.448, 9.229], [5.124, 7.668, 9.61], [8.251, 4.642, 6.388], [4.685, 4.065, 11.164], [7.975, 7.238, 12.274], [6.429, 2.252, 12.196], [6.03, 10.327, 8.793], [4.247, 4.987, 6.625], [6.519, 0.324, 10.223], [10.263, 1.562, 8.876], [2.543, 8.787, 10.373], [8.074, 7.434, 7.797], [4.642, 2.486, 6.37], [9.298, 1.867, 6.104], [9.106, 3.44, 5.666], [0.267, 0.383, 12.654], [2.879, 0.58, 6.278], [6.734, 0.652, 11.783], [1.432, 6.211, 11.895], [4.71, 0.629, 8.252], [7.489, 8.835, 5.683], [3.143, 1.038, 12.976], [4.408, 0.924, 6.662], [1.884, 7.633, 11.266], [2.843, 1.202, 11.395], [7.22, 0.104, 7.739], [5.683, 3.692, 12.394], [5.75, 8.758, 8.556], [9.016, 5.047, 7.777], [2.831, 7.26, 6.722], [1.788, 2.455, 11.37], [2.264, 10.314, 10.809], [1.318, 0.357, 6.658], [1.547, 7.996, 7.449], [1.513, 3.55, 10.184], [4.881, 3.476, 13.817], [1.386, 5.042, 10.755], [7.268, 7.373, 6.363], [4.265, 6.544, 7.045], [10.679, 7.188, 15.806], [5.257, 3.793, 7.057], [1.049, 0.831, 8.195], [6.539, 6.541, 12.154], [5.643, 7.14, 6.403], [7.098, 10.354, 6.127], [4.153, 1.7, 10.547], [4.134, 8.562, 10.506], [0.276, 7.023, 7.731], [9.691, 10.471, 11.565], [6.718, 4.935, 12.431], [0.213, 3.05, 9.389], [8.124, 0.929, 5.466], [9.346, 7.334, 11.428], [9.418, 5.08, 20.76], [0.805, 2.192, 24.01], [0.806, 7.447, 24.008], [6.058, 3.345, 24.432], [10.395, 6.501, 12.333], [6.08, 3.737, 19.125], [9.559, 8.596, 24.433], [9.556, 10.032, 22.904], [4.204, 9.941, 16.721], [9.565, 7.567, 20.615], [2.55, 8.594, 24.434], [7.805, 7.448, 24.013], [7.805, 0.943, 22.424], [4.304, 0.942, 22.421], [2.555, 4.781, 22.911], [6.056, 8.596, 24.441], [9.556, 6.154, 24.382], [6.084, 4.99, 20.774], [0.943, 2.894, 17.655], [9.471, 10.233, 20.831], [7.802, 1.218, 20.344], [6.106, 9.03, 19.205], [0.833, 0.904, 20.294], [9.242, 9.069, 17.004], [7.809, 3.669, 22.617], [4.305, 6.194, 22.426], [0.808, 6.185, 22.429], [7.606, 2.45, 18.481], [0.807, 3.66, 22.619], [4.305, 7.445, 24.013], [6.052, 0.905, 24.378], [2.554, 10.03, 22.903], [5.928, 7.547, 20.512], [0.805, 8.909, 22.61], [2.558, 6.152, 24.383], [6.057, 4.785, 22.907], [2.773, 4.912, 20.751], [4.172, 1.194, 20.232], [0.888, 5.008, 19.038], [6.055, 10.033, 22.909], [9.559, 4.783, 22.91], [7.827, 6.399, 20.343], [6.062, 10.294, 20.81], [4.598, 10.472, 18.705], [2.614, 3.938, 18.782], [0.447, 10.365, 18.681], [2.553, 3.342, 24.439], [0.724, 9.771, 15.447], [4.306, 3.668, 22.622], [2.75, 7.194, 19.527], [2.292, 2.253, 19.936], [4.311, 6.305, 20.414], [6.061, 2.316, 20.55], [9.554, 0.902, 24.377], [4.306, 8.916, 22.624], [0.805, 0.936, 22.425], [2.49, 8.507, 16.934], [9.739, 1.898, 15.781], [7.804, 6.195, 22.429], [4.366, 2.769, 18.717], [9.505, 9.02, 19.149], [9.556, 3.344, 24.436], [6.054, 6.154, 24.381], [9.627, 2.152, 20.262], [7.806, 2.199, 24.006], [0.82, 6.531, 20.194], [7.804, 8.916, 22.622], [2.554, 0.9, 24.375], [4.304, 2.195, 24.007], [3.48, 6.806, 17.409], [2.598, 10.397, 20.819], [1.349, 3.346, 14.896], [9.593, 4.581, 16.576], [2.659, 4.992, 16.963], [3.202, 4.719, 14.671], [4.376, 6.457, 15.594], [6.04, 0.478, 16.244], [3.261, 0.78, 15.696], [8.092, 0.652, 16.81], [2.334, 5.774, 13.13], [4.801, 8.948, 15.09], [1.349, 1.046, 14.321], [7.774, 7.794, 18.785], [5.0, 8.101, 17.8], [5.513, 7.076, 13.291], [9.515, 3.837, 18.9], [10.67, 3.294, 16.163], [8.56, 6.793, 16.774], [7.75, 10.321, 18.84], [8.263, 0.411, 12.189], [7.659, 5.187, 18.663], [0.61, 8.579, 16.598], [4.989, 1.091, 14.194], [4.536, 5.324, 18.67]]}, "run_times": ["melt and quench of 2 cells with the learned potential PET-MAD, 64 runs (166 atoms): 2,123 to 7,068 s each on 4 vCPUs (AMD EPYC, Intel Xeon).", "r²SCAN relaxation in VASP, 128 runs (166 atoms): 1,186 to 7,533 s each on 16 vCPUs (AMD EPYC, Intel Xeon).", "HSE06 single point in VASP, 4 runs (166 atoms): 1,596 to 2,105 s each on 16 vCPUs (AMD EPYC)."]}